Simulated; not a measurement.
{"formula": "CaIr3P2", "space_group": "C2/m", "property": "plasma frequency and Fermi velocity", "method": {"name": "r²SCAN", "program": "The DFT code and BoltzTraP2 26.3.1", "known_error": "In our tests on 28 metals, its plasma frequencies missed the measured ones by 13% in the median and were mostly too high, most of all in the magnets Fe and FeSn, at 1.7 and 2.6 times the measured."}, "notes": ["BoltzTraP2 interpolated the bands from 257 irreducible k-points. The sums over the Fermi surface are at 300 K, without spin–orbit coupling. The plasma frequency is Drude's, unscreened. All electrons are taken to have one mean free path λ, which isn't calculated. Correlations that make electrons heavier are left out."], "structure": {"cell": {"a": 15.644, "b": 3.884, "c": 9.717, "beta": 107.16}, "sites": [["Ca", "2a", 0, 0, 0], ["Ca", "4i", 0.1563, 0, 0.6931], ["Ir", "2d", 0, 0.5, 0.5], ["Ir", "4i", 0.0355, 0, 0.314], ["Ir", "4i", 0.222, 0, 0.3988], ["Ir", "4i", 0.3221, 0, 0.049], ["Ir", "4i", 0.3674, 0, 0.7899], ["P", "4i", 0.2, 0, 0.138], ["P", "4i", 0.3635, 0, 0.5495], ["P", "4i", 0.4581, 0, 0.2206]], "relaxed_in": "r²SCAN", "starting_structure": "a calculated one from the Alexandria database"}, "values": {"plasma_frequency_eV": 2.67, "rms_fermi_velocity_1e5_m_per_s": 3.8, "resistivity_times_mean_free_path_1e-16_ohm_m2": 27.5, "lowest_plasma_frequency_eV": 1.48, "highest_plasma_frequency_eV": 3.24, "resistivity_times_mean_free_path_along_best_axis_1e-16_ohm_m2": 18.2, "resistivity_times_mean_free_path_along_worst_axis_1e-16_ohm_m2": 73.8}, "ground_state": {"method": "r²SCAN", "program": "dft", "energy_above_hull_meV_per_atom": 46, "magnetic_order": "none"}, "notes_on_the_results": {"notes": ["The plasma frequency is 3.24 eV along b, 2.95 at 4° from a and 1.48 at 4° from the normal to the ab plane, with a root mean square of 2.67. On their own k-mesh, these sums have 0.30 states per eV and atom at the Fermi level.", "The resistivity times λ is 18.2 × 10⁻¹⁶ Ω m² along b, 24.6 at 2° from a and 73.8 at 2° from the normal to the ab plane, with a harmonic mean of 27.5."]}, "run_times": {"this_property": ["r²SCAN single point with band energies, 3 runs (18 atoms, 180 k-points): from 13 s (bands at 82 k-points) to 29 s (bands at 257 k-points) on 16 vCPUs (AMD EPYC), summing to 70 s.", "BoltzTraP2, band interpolation and Boltzmann transport, 2 runs (18 atoms, 5 bands): 4 s (82 irreducible k-points) and 4 s (257 irreducible k-points) on 4 vCPUs (AMD EPYC).", "Together these used 19 vCPU-minutes."]}}